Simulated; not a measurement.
{"formula": "Sr2Pd12Sb7", "space_group": "P-3", "property": "Mössbauer parameters", "of": {"nucleus": "121Sb"}, "method": {"name": "r²SCAN", "program": "dft", "known_error": "In our tests its isomer shifts missed 16 measured ones by 0.5 mm/s on average, and its quadrupole couplings missed 83 measured ones of various elements, three of them Sb's, by 10% in the median."}, "notes": ["The parameters are for atoms at rest. Velocities are for the γ ray of 37.13 keV. The coupling is eQVzz, for the ground level's tabulated quadrupole moment Q of −543 mb (Stone, IAEA, INDC(NDS)-0833, 2021). A site's number counts its element's sites in the structure's order.", "The isomer shift is against InSb, from the density at the nucleus by a straight line that is fitted to the measured shifts of 16 sites. In our tests that line put InSb itself at +0.47 mm/s, and not at zero. How well it ranks similar crystals hasn't been tested.", "Spin–orbit coupling is left out, which can move the gradients at and beside Sb. In our tests it moved some heavy elements' by next to nothing, and Bi's in Bi₂Se₃ by over half.", "Where the asymmetry is near 1, the signs and Vzz's axis say little."], "caution": "The crystal's structure or ground state is in some doubt; see the notes after the results.", "structure": {"cell": {"a": 10.556, "c": 4.362}, "sites": [["Sr", "2d", "1/3", "2/3", 0.2617], ["Pd", "6g", 0.0569, 0.4337, 0.74], ["Pd", "6g", 0.1199, 0.2541, 0.2864], ["Sb", "1a", 0, 0, 0], ["Sb", "6g", 0.1082, 0.7059, 0.7681]], "relaxed_in": "r²SCAN", "starting_structure": "a calculated one from the Alexandria database"}, "values": {"sites": {"Sb1": {"isomer_shift_mm_per_s": -0.25, "quadrupole_coupling_mm_per_s": -5.54, "Vzz_1e21_V_per_m2": 12.6, "asymmetry": 0, "Vzz_axis": "along c"}, "Sb2": {"isomer_shift_mm_per_s": 1.47, "quadrupole_coupling_mm_per_s": -2.66, "Vzz_1e21_V_per_m2": 6.08, "asymmetry": 0.97, "Vzz_axis": "at 32° to its shortest bond (to Pd)"}}, "mean_isomer_shift_mm_per_s": 1.22}, "ground_state": {"method": "r²SCAN", "program": "dft", "energy_above_hull_meV_per_atom": 8, "magnetic_order": "none"}, "notes_on_the_results": {"notes": ["By Löwdin's projections, Sb1's valence shell holds 1.66 s and 3.22 p electrons, of which the p orbital along the axis of Vzz holds 1.03 electrons, and the two across it 1.09 each on average; Sb2's valence shell holds 1.52 s and 3.49 p electrons, of which the p orbital along the axis of Vzz holds 1.12 electrons, and the two across it 1.18 each on average. These counts move charge from anions to cations, so they compare only between sites with like neighbours, and to about 0.03 electron. In our tests an imbalance of under 0.2 electron followed the gradient poorly. In a few test crystals an s electron was worth about −19 mm/s of shift, and a p electron +1.", "The remaining notes are on the crystal's structure and ground state.", "The crystal lies 8 meV per atom above another structure of this formula, one built by analogy with a form of Sr₂Pd₁₂Si₇, in space group P-6."]}, "run_times": {"this_property": ["r²SCAN single point with electric field gradients, 2 runs (21 atoms): 13 s (300 k-points) and 48 s (468 k-points) on 16 vCPUs.", "r²SCAN single point (21 atoms, 300 k-points): 25 s on 16 vCPUs (AMD EPYC).", "Together these used 23 vCPU-minutes."]}}